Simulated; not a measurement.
{"formula": "CaLaMnCrO6", "space_group": "Pc", "property": "electronic permittivity and Born charges", "method": {"name": "HSE06 perturbation theory, with the ions held, on the structure from r²SCAN+U (U = 1.7 eV on Mn and 1 eV on Cr), in its magnetic order", "program": "dft", "known_error": "In our tests of HSE06 on 15 magnetic insulators, beside four in which it gave no value or didn't finish, the electronic permittivity was typically 6% from the measured one, and no crystal's mean error was much over 10%, except in two compounds of Eu, whose values were 20 and 51% too high."}, "notes": ["The indices and the reflectance, at normal incidence, hold well below the gap and above the vibrations, and the polarisability is by Clausius and Mossotti's relation. A single permittivity is a mean over directions, and the single index and the reflectance follow from the mean electronic permittivity. The principal indices are listed lowest first, and the birefringence is their spread.", "Tensors have x along a and y in the plane of a and b, and a Born tensor is that of the atom at its site's listed position, with a row for each direction of the field. An element's sites are numbered in the structure's order.", "The structure's stability wasn't tested in HSE06.", "The remaining notes are on the crystal's structure and ground state.", "In our tests on oxides, the gap in r²SCAN with a U missed measured ones by 0.5 eV on average, and was about as often too wide as too narrow.", "r²SCAN+U can choose the wrong magnetic order, or give one to a crystal that really has none."], "caution": "Some of these results are doubtful; see the notes after them.", "values": {"electronic_permittivity": 5.5, "refractive_index": 2.34, "principal_refractive_indices": [2.341, 2.343, 2.35], "birefringence": 0.008, "reflectance_below_the_gap": 0.162, "electronic_polarisability_Å3_per_formula_unit": 15.9, "electronic_permittivity_tensor": [[5.52, 0, -0.01], [0, 5.49, 0], [-0.01, 0, 5.48]], "born_charges_e": [{"site": "Ca", "mean": 2.49, "tensor": [[2.52, 0.12, -0.06], [0.12, 2.48, -0.02], [0.04, -0.05, 2.46]]}, {"site": "La", "mean": 4.29, "tensor": [[4.42, 0.24, -0.1], [0.27, 4.21, 0.01], [0.08, -0.08, 4.23]]}, {"site": "Mn", "mean": 5.04, "tensor": [[5.06, 0.22, -0.32], [-0.14, 5.02, 0.06], [0.23, 0.06, 5.05]]}, {"site": "Cr", "mean": 4.22, "tensor": [[4.24, 0.31, 0.49], [-0.27, 4.2, -0.04], [-0.41, -0.1, 4.21]]}, {"site": "O1", "mean": -2.72, "tensor": [[-2.98, 1.23, -0.12], [1.25, -3.29, -0.38], [-0.12, -0.36, -1.87]]}, {"site": "O2", "mean": -2.63, "tensor": [[-2.96, 1.2, 0.31], [1.24, -3.11, 0.07], [0.32, 0.08, -1.81]]}, {"site": "O3", "mean": -2.72, "tensor": [[-3.22, 1.21, 0.29], [1.24, -3.06, 0.17], [0.33, 0.2, -1.87]]}, {"site": "O4", "mean": -2.63, "tensor": [[-1.61, 0.04, -0.15], [0.1, -2.02, -0.05], [-0.13, -0.06, -4.26]]}, {"site": "O5", "mean": -2.71, "tensor": [[-2.32, 0.03, -0.18], [0.09, -1.49, -0.04], [-0.2, -0.02, -4.33]]}, {"site": "O6", "mean": -2.63, "tensor": [[-3.13, 1.22, -0.18], [1.21, -2.95, -0.23], [-0.14, -0.22, -1.81]]}]}, "structure": {"cell": {"a": 5.394, "b": 5.393, "c": 9.325, "beta": 125.25}, "sites": [["Ca", "2a", 0, 0.2159, 0], ["La", "2a", 0.4893, 0.2708, 0.4999], ["Mn", "2a", 0.2432, 0.2505, 0.7503], ["Cr", "2a", 0.7423, 0.2512, 0.2494], ["O", "2a", 0.0563, 0.0229, 0.281], ["O", "2a", 0.4163, 0.4718, 0.2129], ["O", "2a", 0.4834, 0.0313, 0.7189], ["O", "2a", 0.5579, 0.2579, 0.9945], ["O", "2a", 0.9393, 0.2373, 0.505], ["O", "2a", 1.0018, 0.4616, 0.7867]], "relaxed_in": "r²SCAN+U (U = 1.7 eV on Mn and 1 eV on Cr)", "starting_structure": "a calculated one from the Alexandria database"}, "ground_state": {"method": "r²SCAN+U", "program": "dft", "energy_above_hull_meV_per_atom": 0, "magnetic_order": "ferrimagnetic"}, "notes_on_the_results": {"notes": ["Where the gap without exact exchange is narrow or closed, as it is here, HSE06's electronic permittivity can be far off."]}, "run_times": {"this_property": ["HSE06 single point (20 atoms, 24 k-points, spin-polarised): 69 s on 16 vCPUs (Intel Xeon).", "HSE06 DFPT permittivity and Born charges with their ground state (20 atoms, 24 k-points, further k-points of its own for the field's response, spin-polarised): 17 min on 32 vCPUs (Intel Xeon).", "Together these used 9.2 vCPU-hours."]}}